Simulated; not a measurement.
{"formula": "ZnMnF6", "space_group": "P-31c", "property": "magnetocrystalline anisotropy and orbital moments", "method": {"name": "r²SCAN with spin–orbit coupling, in the projected form, by second variation, without the spins' canting", "program": "dft", "known_error": "On insulators with first-row d³ or high-spin d⁵ ions in our tests, it missed the measured anisotropy by up to 0.35 meV per magnetic atom. On eight of those in the DFT code, second variation missed by up to 0.13 meV, which was half of that crystal's measured value, and gave the wrong sign for one with a tiny anisotropy. r²SCAN has no unique form for spins that can tilt. On 60 random magnets with small cells, in the DFT code but with older PAW data and coarser k-meshes, the spin–orbit part in its multicollinear form, which we trust less, differed from the projected form's by a median of 21%, and had the other sign for 6."}, "notes": ["These values belong to the calculated collinear order, which may well not be the real one, and another order would have others.", "The anisotropy is for 0 K, and includes the dipolar energy. We haven't tested the orbital moments against measurements.", "The remaining notes are on the crystal's structure and ground state.", "In our tests on five chlorides and bromides, the gap in r²SCAN with a U was up to 1.5 eV too narrow. We have tested no fluoride, whose gap may be several eV too narrow.", "r²SCAN+U can choose the wrong magnetic order, or give one to a crystal that really has none."], "caution": "Some of these results are doubtful; see the notes after them.", "structure": {"cell": {"a": 4.831, "c": 9.017}, "sites": [["Zn", "2c", "1/3", "2/3", 0.25], ["Mn", "2b", 0, 0, 0], ["F", "12i", 0.0167, 0.314, 0.1168]], "relaxed_in": "r²SCAN+U (U = 1.7 eV on Mn)", "starting_structure": "a calculated one from the Alexandria database"}, "values": {"anisotropy_constant_MJ_per_m3": -0.047, "anisotropy_energy_meV_per_magnetic_atom": -0.027, "easy_plane_at_right_angles_to": "c", "direction_is_clear_of_the_known_error": false, "spin_magnetisation_T": 0.38, "orbital_moments_μB": {"spins along c": {"Mn": -0.017}, "spins along [1 −1 0]": {"Mn": -0.018}}}, "measured": ["Measured on ZnMnF6 (phase not stated): saturation moment per atom 0.359 μB (4.2 K).", "Measured on ZnMnF6 (LiSbF6 type, R-3): saturation moment per atom 0.359 μB (4.2 K, magnetization vs 1/H)."], "ground_state": {"method": "r²SCAN+U", "program": "dft", "energy_above_hull_meV_per_atom": 8, "magnetic_order": "ferromagnetic", "kind_of_order_is_decided_in_this_method": false}, "notes_on_the_results": {"notes": ["Spin–orbit coupling is added to the collinear state by second variation. In r²SCAN the spin moments within atomic spheres are Mn 2.44, F 0.03 μB. This calculation leaves out the U, so its moments and gap differ from the ground state's. Without spin–orbit coupling, and on a rough k-mesh, the gap is about 3.1 eV.", "The spins come out lying in the plane at right angles to c. Along c they cost 0.0268 meV per magnetic atom more, so K = −0.047 MJ/m³. K is less than semilocal functionals usually miss by in an insulator, so which direction is easier isn't settled.", "In meV per magnetic atom, the energy along [1 −1 0] less that along c is made of −0.0267 from spin–orbit coupling in second variation and −0.0001 from the dipolar fields between the atoms (without a sample's shape). Half the change in each element's spin–orbit energy is Zn −0.0011, Mn −0.0242, F −0.0016. That splits what two elements cause together equally between them, and would add up to the first part if second order were exact.", "Orbital moments are means over a site's atoms, projected on orthogonalised (Löwdin) atomic orbitals, in second variation, and positive where parallel to the atom's spin.", "The anisotropy field 2|K|/M would be 0.308 T, but no field, magnetic hardness or energy product is given as a value, since K's sign isn't settled.", "The dipolar part is summed over the spin density of the run without spin–orbit coupling. It leaves out each atom's field on itself, taking an atom to be all the points that lie nearest to it. With touching spheres as the atoms, it would be −0.0007 meV per magnetic atom, in place of −0.0001.", "In its projected form, r²SCAN sees the spin density only along the direction that is being tested, so a tilt of the spins away from that direction has no exchange field. Symmetry lets the spins cant when they lie along some of these directions. The projected form leaves out the energy of that canting, which can exceed the whole anisotropy, and reverse its sign. Second variation in the multicollinear form, which includes canting but can also give an ion a false anisotropy, above all one of spin ½, would make the whole energy along [1 −1 0] less that along c −0.0260 meV per magnetic atom, in place of −0.0268.", "The finest k-mesh has 600 points, with a smearing of 0.05 eV. The directions are compared by their free energies at that smearing. The PAW data and the cutoff, of 627 eV, are the defaults of the DFT code.", "The remaining notes are on the crystal's structure and ground state.", "The crystal lies 8 meV per atom above another structure of this formula, one from the Materials Project in space group R-3.", "The magnetic order is undecided, since the lowest states are too close to rank with confidence.", "The gap depends on the order: in r²SCAN+U and on the same k-points, another state, with opposed spins and no net moment, has a gap that is 0.14 eV wider."]}, "run_times": {"this_property": ["r²SCAN single point (16 atoms, 75 k-points, spin-polarised): 24 s on 4 vCPUs (Intel Xeon).", "NumPy and SciPy, dipolar sum over the spin density: 22 s on 4 vCPUs (Intel Xeon).", "r²SCAN single point with force-theorem magnetic anisotropy, continued from the converged state, 2 runs (16 atoms, 75 k-points, 600-point k-mesh for the non-self-consistent bands, spin-polarised): 4.0 to 5.7 min each on 4 vCPUs (Intel Xeon).", "Together these used 42 vCPU-minutes."]}}